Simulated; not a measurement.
{"formula": "Ca2GaMoO6", "space_group": "P2_1/c", "property": "surface energy and band edges", "of": {"face": "(0 0 1)", "terminations": ["2 O, with GaMo at 0.34 Å beneath it as cut", "Ca2O2, with 2 O at 1.58 Å beneath it as cut"]}, "method": {"name": "r²SCAN+U (U = 2.7 eV on Mo) on a slab, with HSE06 for the band edges that are marked so", "program": "dft", "known_error": "Magnets with a gap are untested, and on ten faces of other crystals ionisation energies were on average 0.8 eV too low in r²SCAN and 0.4 eV off in HSE06, and up to 1.7 and 1.1 too low. No slab in those tests had a U."}, "notes": ["The slab was started in the crystal's magnetic order, and no other was tried at the face.", "The band edges are the crystal's own, and leave out the face's states in the gap, which either side may hold.", "The moments are sizes, for each element's outermost atoms, however deep those lie. Each is within a sphere whose radius is about 0.4 of its atom's shortest bond, so a change in that bond at the face changes the value by that alone.", "The cut breaks 20.4 Ca–O (2.33 to 2.69 Å), 3.4 Ga–O (1.96 Å) and 3.4 Mo–O (2.00 Å) bonds per nm², for the two new faces together.", "The slab's two sides differ, so its energy and stress are their means, and any pair of numbers is in the order of the terminations.", "The slab is bare and stoichiometric. A learned potential (PET-OMat) chose its cut and starting positions, from which r²SCAN+U relaxed it, with its middle held. A reconstruction may have been missed.", "The remaining notes are on the crystal's structure and ground state.", "The gap in r²SCAN+U may be too narrow, but a U on Mo or W can also open a gap in a crystal that is really a metal.", "r²SCAN+U can choose the wrong magnetic order, or give one to a crystal that really has none.", "A U can give moments to a compound with one d electron that really has none, as it does the metal SrVO₃, and VO₂, whose ions really pair."], "caution": "Some of these results are doubtful; see the notes after them.", "structure": {"cell": {"a": 5.38, "b": 5.474, "c": 9.424, "beta": 125.3}, "sites": [["Ca", "4e", 0.2562, 0.0472, 0.7467], ["Ga", "2a", 0, 0, 0], ["Mo", "2d", 0.5, 0, 0.5], ["O", "4e", 0.1617, 0.0236, 0.2466], ["O", "4e", 0.2493, 0.7101, 0.0469], ["O", "4e", 0.3453, 0.2156, 0.0412]], "relaxed_in": "r²SCAN+U (U = 2.7 eV on Mo)", "starting_structure": "a calculated one from the Alexandria database", "slab": {"atoms": 60, "thickness_A": 23.1, "surface_cell": {"a": 5.38, "b": 5.47, "gamma": 90.0}}}, "values": {"mean_surface_energy_J_per_m2": 1.28, "ionisation_energy_eV": [5.22, 3.16], "electron_affinity_eV": [3.98, 1.91], "ionisation_energy_hse06_eV": [5.36, 3.24], "electron_affinity_hse06_eV": [3.64, 1.53], "filled_surface_states_above_valence_top_eV": 0.23, "mean_tensile_surface_stress_averaged_over_directions_N_per_m": 0.9, "outer_atoms_move_out_from_slab_middle_A": [{"O": {"least": -0.04, "greatest": 0.07}}, {"Ca": -0.24, "O": {"least": -0.11, "greatest": 0.05}}], "moment_within_spheres_of_topmost_atoms_μB": [{"Mo": 0.48}, {"Mo": 0.51}], "their_moment_within_spheres_in_the_crystal_μB": [{"Mo": 0.53}, {"Mo": 0.53}]}, "ground_state": {"method": "r²SCAN+U", "program": "dft", "energy_above_hull_meV_per_atom": 26, "magnetic_order": "ferromagnetic"}, "notes_on_the_results": {"notes": ["In HSE06 the crystal and the slab may have their open shells in different states, so its band edges are less sure.", "The surface stress isn't converged with thickness: a thinner slab gives 1.6 N/m.", "In the slab's middle, the orbitals that have a U started from the crystal's own filling. Near its faces they went on from a thinner slab's, which had started from that too. The free atoms were slightly shaken. Some or all of the outer Mo ions ended in another filling than the crystal's. The outer ions' other fillings weren't searched, and one may lie lower.", "Another cut of this face gives 1.39 J/m²."]}, "run_times": {"this_property": ["The learned potential PET-OMat, first guess at the structure, which DFT may not use (20 atoms): 11 s on 4 vCPUs (Intel Xeon).", "The learned potential PET-OMat, screening and relaxations of candidate slabs, 3 runs (at most 96 atoms): from 90 s (1 face) to 6.0 min (14 faces) on 16 vCPUs (AMD EPYC), summing to 9.6 min.", "r²SCAN+U relaxation in a fixed cell, 10 runs (spin-polarised): from 30 s (20 atoms, 60 k-points, 6 steps) to 6.6 min (60 atoms, 9 k-points, cell with vacuum, 14 steps) on 16 vCPUs, summing to 27 min.", "r²SCAN+U single point, 13 runs (spin-polarised): from 7 s (20 atoms, 4×4×4 k-mesh) to 3.1 min (60 atoms, 16 k-points, cell with vacuum) on 16 vCPUs, summing to 11 min.", "r²SCAN+U single point with band energies, 3 runs (60 atoms, spin-polarised, cell with vacuum): from 2.8 min (16 k-points, bands at 38 k-points) to 6.2 min (12 k-points, bands at 29 k-points) on 16 vCPUs, summing to 12 min.", "r²SCAN+U single point with band energies (20 atoms, 36 k-points, bands at 1 k-point, spin-polarised): 21 s on 4 vCPUs (Intel Xeon).", "HSE06 single point with band energies, 2 runs (20 atoms, 36 k-points, bands at 6 k-points, spin-polarised): 59 s to 2.3 min each on 16 vCPUs (AMD EPYC).", "PBEsol+U single point, 2 runs (20 atoms, 12 k-points, spin-polarised): 11 to 12 s each on 4 vCPUs (AMD EPYC).", "PBEsol+U search for the lowest filling of the orbitals (20 atoms, 12 k-points, spin-polarised, light settings): 2.1 min on 4 vCPUs (AMD EPYC).", "HSE06 single point, 2 runs (40 atoms, 9 k-points, spin-polarised, cell with vacuum): 23 to 45 min each on 16 vCPUs.", "Together these used 35 vCPU-hours.", "These runs were for 4 cuts of its faces together."]}}